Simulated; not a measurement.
{"formula": "Ti3ZnN", "space_group": "Cmcm", "property": "electric field gradients and quadrupole couplings", "method": {"name": "r²SCAN", "program": "dft", "known_error": "In our tests on 74 crystals, 83 quadrupole couplings of various elements lay typically 10% from the measured ones, and within 25% four times in five, though small ones can be far off."}, "notes": ["The gradients are for atoms at rest. Vzz is the tensor's principal value of largest size. A coupling is the size of eQVzz/h, for the isotope's tabulated quadrupole moment Q (Stone, IAEA, INDC(NDS)-0833, 2021). A site's number counts its element's sites in the structure's order."], "caution": "Some of these results are doubtful; see the notes after them.", "values": {"sites": {"Ti1": {"Vzz_1e21_V_per_m2": 5.82, "asymmetry": 0.18, "isotope": "49Ti", "quadrupole_coupling_size_MHz": 34.8, "highest_NQR_line_MHz": 7.43}, "Ti2": {"Vzz_1e21_V_per_m2": 3.76, "asymmetry": 0.27, "isotope": "49Ti", "quadrupole_coupling_size_MHz": 22.4, "highest_NQR_line_MHz": 4.77}, "Zn": {"Vzz_1e21_V_per_m2": 6.67, "asymmetry": 0.56, "isotope": "67Zn", "quadrupole_coupling_size_MHz": 19.7, "highest_NQR_line_MHz": 5.59}, "N": {"Vzz_1e21_V_per_m2": 0.34, "asymmetry": 0.82, "Vzz_axis": "at 77° to its shortest bond (to Ti)", "isotope": "14N", "quadrupole_coupling_size_MHz": 0.168, "highest_NQR_line_MHz": 0.161}}}, "structure": {"cell": {"a": 3.064, "b": 10.632, "c": 8.292}, "sites": [["Ti", "4c", 0, 0.0386, 0.25], ["Ti", "8f", 0, 0.3746, 0.0417], ["Zn", "4c", 0, 0.7459, 0.25], ["N", "4a", 0, 0, 0]], "relaxed_in": "r²SCAN", "starting_structure": "a calculated one from the Materials Project"}, "ground_state": {"method": "r²SCAN", "program": "dft", "energy_above_hull_meV_per_atom": 0, "magnetic_order": "none"}, "notes_on_the_results": {"notes": ["By Löwdin's projections, N's p orbital along the axis of Vzz holds 1.42 electrons, and the two across it 1.43 each on average. These counts move charge from anions to cations, so they compare only between sites with like neighbours, and to about 0.03 electron. In our tests an imbalance of under 0.2 electron followed the gradient poorly.", "At Ti1, Ti2 and Zn, a coarser mesh of k-points may change the gradient by up to a quarter, or by 0.04 × 10²¹ V/m² where it is small.", "Where the asymmetry is near 1, Vzz's sign and axis say little."]}, "run_times": {"this_property": ["r²SCAN single point with electric field gradients, 2 runs (10 atoms): 15 s (1,470 k-points) and 17 s (3,024 k-points) on 16 vCPUs (AMD EPYC).", "r²SCAN single point (10 atoms, 648 k-points): 28 s on 4 vCPUs (AMD EPYC).", "Together these used 10 vCPU-minutes."]}}